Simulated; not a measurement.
{"formula": "BaPbSn2Se4", "space_group": "P2/m", "property": "band gap", "method": {"name": "HSE06, without phonons or spin–orbit coupling, but for the values that name the coupling", "program": "dft", "known_error": "In our tests on 56 compounds of Tl, Pb or Bi, HSE06 without spin–orbit coupling missed the measured gap by 0.5 eV on average, and was usually too wide."}, "notes": ["The change that spin–orbit coupling makes to the gap is from HSE06 made self-consistent with it.", "The gap with the coupling is the one to compare with measurement.", "In our tests on 16 gaps under 4 eV, HSE06 with the coupling was 0.2 eV narrower than measured on average, and it can be 1 eV narrower in an ionic crystal.", "Coordinates of k are in the reciprocal axes of the conventional cell.", "The remaining notes are on the crystal's structure and ground state.", "The ground state's two gaps alone don't show whether spin–orbit coupling has inverted the bands."], "caution": "Some of these results are doubtful; see the notes after them.", "structure": {"cell": {"a": 7.572, "b": 4.376, "c": 7.612, "beta": 109.3}, "sites": [["Ba", "1a", 0, 0, 0], ["Pb", "1e", 0.5, 0.5, 0], ["Sn", "1f", 0, 0.5, 0.5], ["Sn", "1g", 0.5, 0, 0.5], ["Se", "2m", 0.2519, 0, 0.7378], ["Se", "2n", 0.2611, 0.5, 0.267]], "relaxed_in": "r²SCAN+rVV10", "starting_structure": "a calculated one from the Alexandria database"}, "values": {"band_gap_eV": 0.74, "gap_type": "direct", "valence_top_at": "zone-boundary point k = (0.5, 0.5, −0.5)", "conduction_bottom_at": "zone-boundary point k = (0.5, 0.5, −0.5)", "least_direct_gap_eV": 0.74, "band_gap_with_spin_orbit_eV": 0.31, "least_direct_gap_with_spin_orbit_eV": 0.31}, "ground_state": {"method": "r²SCAN+rVV10", "program": "dft", "energy_above_hull_meV_per_atom": 80, "band_gap_eV": 0.55, "band_gap_with_spin_orbit_eV": 0.14, "magnetic_order": "none"}, "notes_on_the_results": {"notes": ["The valence bands are as high at Γ, to within 0.01 eV.", "In so narrow a gap the coupling may have inverted the bands, which this calculation doesn't check."]}, "run_times": {"this_property": ["HSE06 single point with band energies, 3 runs (8 atoms): from 19 s (30 k-points, bands at 6 k-points) to 28 s (54 k-points, bands at 6 k-points) on 16 vCPUs (Intel Xeon), summing to 71 s.", "HSE06+SOC single point with band energies, 3 runs (8 atoms, 45 k-points): from 1.9 min (bands at 1 k-point) to 2.9 min (bands at 7 k-points) on 32 vCPUs (Intel Xeon), summing to 7.7 min.", "Together these used 4.4 vCPU-hours."]}}